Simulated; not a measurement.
{"formula": "Fr2Fe2Cl7", "space_group": "Cm", "property": "relaxed structure and formation energy", "method": {"name": "r²SCAN+U+rVV10 (U = 2.5 eV on Fe)", "program": "dft", "known_error": "On oxides and halides with a U in our tests, it missed measured formation enthalpies by 0.03 eV per atom and volumes by 2% on average."}, "notes": ["The values with spin–orbit coupling rest on a further run, with no atom moved and the spins started along c. All the others leave it out.", "The hull is built from a list of measured and predicted phases of these elements, in the same method. Most of those were relaxed by a learned potential and then loosely by DFT, which in a few left the potential's cell as it was.", "The energies of the metals with a U, and of O₂, F₂ and Cl₂, each have a shift that is fitted to measured formation enthalpies.", "A label such as Fe1 counts that element's sites, in the structure's order.", "The formation energy is relative to bcc Fr (a calculated form, as the solid has never been made), Fe's fitted energy and Cl₂'s fitted energy.", "Nearly all the compounds of Fr from which the hull is built are copies of like elements' compounds, so a missing competing phase is likelier than usual.", "Francium has no stable isotope, so this crystal is radioactive.", "Its gap is called direct or indirect in the zone of the magnetic cell, which is twice as large as the crystal's primitive cell and folds its bands.", "In our tests on five chlorides and bromides, the gap in r²SCAN with a U was up to 1.5 eV too narrow.", "r²SCAN+U+rVV10 can choose the wrong magnetic order, or give one to a crystal that really has none.", "With a U, an order of the d orbitals can distort a crystal far more than it really does."], "caution": "Some of these results are doubtful; see the notes after them.", "structure": {"cell": {"a": 11.624, "b": 12.383, "c": 6.132, "beta": 120.73}, "sites": [["Fr", "4b", 0, 0.2043, 0], ["Fe", "2a", 0.238, 0, 0.6139], ["Fe", "2a", 0.7162, 0, 0.3433], ["Cl", "2a", 0.262, 0, 0.2754], ["Cl", "2a", 0.5032, 0, 0.0263], ["Cl", "2a", 0.7279, 0, 0.7132], ["Cl", "4b", 0.1837, 0.1643, 0.6886], ["Cl", "4b", 0.3131, 0.3512, 0.3157]], "relaxed_in": "r²SCAN+U+rVV10 (U = 2.5 eV on Fe)", "before_relaxation": {"source": "a guess, made by putting other elements into another crystal's structure, with its cell estimated from like compounds, by learned potentials and a fit to DFT's volumes", "space_group": "C2/m", "cell": {"a": 10.57, "b": 13.303, "c": 6.772, "beta": 97.88}, "sites": [["Fr", "4g", 0, 0.2945, 0], ["Fe", "4i", 0.2137, 0, 0.4376], ["Cl", "2c", 0, 0, 0.5], ["Cl", "4i", 0.3372, 0, 0.7337], ["Cl", "8j", 0.24, 0.1406, 0.2647]]}}, "values": {"formation_energy_eV_per_atom": -1.512, "energy_above_hull_meV_per_atom": 102, "band_gap_eV": 1.41, "gap_is_direct": true, "least_direct_gap_eV": 1.41, "density_g_per_cm3": 3.53, "volume_Å3_per_atom": 34.49, "magnetic_order": "antiferromagnetic", "kind_of_order_is_decided_in_this_method": false, "net_moment_μB_per_formula_unit": 0.0, "formation_energy_with_spin_orbit_eV_per_atom": -1.512, "band_gap_with_spin_orbit_eV": 1.4, "dimensions_of_bonding": 3, "is_polar": true, "nearest_neighbours_Å": {"Fe–Cl": 2.2, "Fr–Cl": 3.55}, "neighbours": {"Fr": "9 Cl at 3.55 to 3.72 Å", "Fe1": "4 Cl (1 at 2.23, 2 at 2.25 and 1 at 2.82 Å) [FeCl₄, with angles of 96, 104, 112 and 130°]", "Fe2": "4 Cl (1 at 2.20, 2 at 2.21 and 1 at 2.23 Å) [FeCl₄ tetrahedron]", "Cl1 and Cl3": "1 Fe at 2.20 to 2.23 Å and 2 Fr at 3.64 to 3.72 Å", "Cl2": "2 Fe at 2.23 and 2.82 Å (178° apart) and 2 Fr at 3.66 Å", "Cl4 and Cl5": "1 Fe at 2.21 to 2.25 Å and 3 Fr at 3.55 to 3.67 Å"}, "lowest_mixture_of_other_formulas": [{"formula": "Fr3Fe2Cl9", "space_group": "P6_3/mmc", "share_of_atoms": 0.636, "formation_energy_eV_per_atom": -1.666, "structure_is_by_analogy": true}, {"formula": "FrFe4Cl9", "space_group": "I4_1/a", "share_of_atoms": 0.212, "formation_energy_eV_per_atom": -1.392, "structure_is_by_analogy": true}, {"formula": "FrFeCl3", "space_group": "C2/m", "share_of_atoms": 0.151, "formation_energy_eV_per_atom": -1.707, "structure_is_by_analogy": true}], "energy_above_that_mixture_meV_per_atom": 102}, "notes_on_the_results": {"notes": ["No distortion of lower symmetry was looked for, except any that an order of spins or orbitals brings, so the crystal may be unstable against one.", "The crystal's relaxation began in space group C2/m with 11 atoms in the primitive cell, and didn't keep that symmetry.", "Through its 4 Cl, each Fe shares a corner with 1 Fe (Fe–Cl–Fe 178°). That count leaves out Fr.", "Another structure of this formula, one built by analogy with a form of Cs₂Fe₂Cl₇, in space group Cm too but with its atoms arranged differently, lies 10 meV per atom above the crystal.", "The magnetic order is undecided, since the lowest states are too close to rank with confidence.", "Occupations of the d shells' natural orbitals, out of 1 for each spin, with U = 2.5 eV on Fe: Fe1, majority 1.00 × 3, 0.99 × 2 and minority 0.92, 0.15, 0.12, 0.04 × 2; Fe2, majority 1.00 × 5 and minority 0.30, 0.24, 0.22, 0.12 × 2.", "The electrons with a U may settle in several states, and this is the lowest that a search found in this cell. The orbitals with a U have less symmetry than the starting structure, and the atoms were free to follow."]}, "run_times": {"relaxation_and_ground_state": ["r²SCAN+U+rVV10 single point, 22 runs: from 43 s (11 atoms, 18 k-points, spin-polarised, light settings) to 8.3 min (11 atoms, 30 k-points, spin-polarised) on 4 vCPUs (Intel Xeon), summing to 63 min.", "r²SCAN+U+rVV10 single point, 93 runs: from 12 s (22 atoms, 9 k-points, spin-polarised, light settings) to 7.8 min (11 atoms, 45 k-points, spin-polarised, light settings) on 16 vCPUs, summing to 2.4 h.", "r²SCAN+U+rVV10 search for the lowest filling of the orbitals, 5 runs (spin-polarised, light settings): from 2.8 min (11 atoms, 12 k-points) to 9.2 min (11 atoms, 8 k-points) on 4 vCPUs (Intel Xeon), summing to 28 min.", "r²SCAN+U+rVV10 search for the lowest filling of the orbitals (22 atoms, 9 k-points, spin-polarised, light settings): 2.5 min on 16 vCPUs (Intel Xeon).", "r²SCAN+U+rVV10 relaxation, 11 runs (spin-polarised): from 38 s (11 atoms, 60 k-points, 2 steps) to 20 min (11 atoms, 45 k-points, 8 steps) on 16 vCPUs, summing to 66 min.", "r²SCAN+U+rVV10 relaxation, 2 runs (spin-polarised): 8.2 min (11 atoms, 128 k-points, 2 steps) and 26 min (22 atoms, 30 k-points, 10 steps) on 32 vCPUs (Intel Xeon).", "r²SCAN+U+rVV10 relaxation, with its SCF unconverged, 4 runs (spin-polarised): from 97 s (11 atoms, 60 k-points) to 13 min (22 atoms, 30 k-points) on 16 vCPUs, summing to 27 min.", "r²SCAN+U+rVV10 relaxation, stopped by an error (11 atoms, 60 k-points, spin-polarised, 40 steps): 78 min on 16 vCPUs (Intel Xeon).", "r²SCAN+U+rVV10 single point with band energies, 3 runs (22 atoms, spin-polarised): from 72 s (9 k-points, bands at 10 k-points) to 5.9 min (63 k-points, bands at 54 k-points) on 16 vCPUs (Intel Xeon), summing to 11 min.", "r²SCAN+U+rVV10+SOC single point with band energies (22 atoms, 9 k-points, bands at 10 k-points): 5.1 min on 16 vCPUs (Intel Xeon).", "Together these used 114 vCPU-hours."]}}